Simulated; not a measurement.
{"formula": "CoNi5Cu2", "space_group": "I4/mmm", "property": "magnetic ground state among collinear orders", "method": {"name": "r²SCAN", "program": "dft", "known_error": "On metals of V to Ni other than oxides and halides in our tests, it told rightly whether a magnet has a net moment or is an antiferromagnet in 82 of 96, made strong magnets' net moments 14% too large on average, and gave moments to 13 of 22 that have no magnetic order. Its competing phases and elements may have used any of our builds. Put on one zero, their energies agreed within 0.13 meV per atom in nine of ten, but about one magnetic run in fifty ended in another state."}, "notes": ["The moments are spins alone, and a site's is that within a sphere whose radius is about 0.4 of its atom's shortest bond.", "A label such as Ni1 counts that element's sites, in the structure's order.", "r²SCAN puts the magnetic metals Cr, Fe and Co too low in energy beside many of their compounds, so one that has been made can seem unstable, most of all where that element is among its competing phases.", "Plain r²SCAN's moments in the antiferromagnetic metals that we tested were about right where the measured ones are large, but 1 to 2 μB too high where those are about 2 μB or less. Plain r²SCAN also gives moments, small or large, to many metals that have no magnetic order."], "caution": "Some of these results are doubtful; see the notes after them.", "values": {"magnetic_order": "antiferromagnetic", "kind_of_order_is_decided_in_this_method": false, "net_moment_μB_per_formula_unit": 0.0, "site_moments_μB": {"Co": [2.12, -2.12], "Ni1": [0.84, -0.84], "Ni2": [0.72, -0.72]}, "list_of_orders": [{"order": "the ground state's order (spins opposed in none of the Co–Ni1 pairs at 2.49 Å, none of the Co–Co pairs at 3.52 Å and all of the Co–Ni1 pairs at 6.97 Å)", "energy_meV_per_magnetic_atom": -1.3}, {"order": "spins opposed in none of the Co–Ni1 pairs at 2.49 Å, none of the Co–Co pairs at 3.52 Å and half of the Co–Ni1 pairs at 6.97 Å", "energy_meV_per_magnetic_atom": -0.7}, {"order": "parallel spins", "energy_meV_per_magnetic_atom": 0}]}, "structure": {"cell": {"a": 3.539, "c": 13.783}, "sites": [["Co", "2a", 0, 0, 0], ["Ni", "2b", 0, 0, 0.5], ["Ni", "8g", 0, 0.5, 0.1206], ["Cu", "4e", 0, 0, 0.2502]], "relaxed_in": "r²SCAN", "starting_structure": "a calculated one from the Alexandria database"}, "ground_state": {"method": "r²SCAN", "program": "dft", "energy_above_hull_meV_per_atom": 35}, "notes_on_the_results": {"notes": ["By their coarse meshes of k-points, the list's energies can be several meV off.", "The magnetic order is undecided, since the lowest states are too close to rank with confidence. One of them has a net moment of 5.3 μB per formula unit, and the values are for another. Spins are parallel out to 3.54 Å, and opposed in all of the Ni2–Ni2 pairs at 3.57 Å and in none at 4.16 Å. The spins form (001) layers 1.7 to 3.6 Å apart, three up and three down.", "This is the lowest state found from 13 collinear starts. The list's distances and energies, per Co or Ni atom, are from rougher runs with fewer k-points, on the structure relaxed from parallel spins. With the two compared states relaxed and with the full k-points, this state lies 2.2 meV per Co or Ni atom below parallel spins. The list leaves out further states, from +54 up."]}}